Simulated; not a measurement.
{"material": "amorphous Ta₀.₆Ca₀.₄O₁.₉ on GaN", "family": "amorphous insulators on GaN and silicon carbide", "design": {"channel": "GaN", "host": "Ta", "guest": "Ca", "share": 0.4, "nitrogen": 0}, "what": "one periodic stack of amorphous Ta₀.₆Ca₀.₄O₁.₉ and GaN(0001), with two interfaces", "formula": "Ca15Ga120Ta22H18N120O79", "method": "Quenched from the melt with the learned potential PET-MAD, and partly relaxed in r²SCAN with the channel's inner planes held. The barriers use this stack's line-up, HSE06 edges for the channel, and dielectric-dependent PBE0 edges for the vibrating glass. The channel is two mirrored halves, whose backs are capped with hydrogen and face each other across a gap.", "check_against_measurements": {"summary": "Barriers for holes were compared with 18 photoemission values from three groups, mostly of simple oxides on GaN. A change of insulator within one group's values was 0.63 eV off, against 1.03 eV for predicting no change, but among the metal oxides alone it was hardly better than predicting no change. Barriers for electrons failed the same check (1.6 eV off, no better than no change), and oxynitrides, the interface's own dipole and the other properties are unchecked.", "properties": {"barrier for holes": {"bar": "missed, with an error in a change of 0.63 eV, where 0.5 was allowed and predicting no change gives 1.03", "least_change_taken_as_resolved": "0.65 eV"}}, "failed": {"barrier for electrons": "an error in a change of 1.63 eV, against a bar of 0.50 and 1.60 for predicting no change"}}, "known_limit": "Against 12 measured cases on GaN and SiC, ten of this method's conduction edges were within about 0.8 eV, as often high as low. MgO's was about 3 eV too low, and that of an oxide of Al and Ti 1.5 eV too high. So a change in the barrier for electrons between insulators was no better than predicting none.", "caveats": ["By our own rule, a cell is partly crystallised if its cations' strongest Bragg peak is over half a perfect crystal's. Glassy ones have 0.15 to 0.4 of it, and some lie between.", "The hybrid's gaps of these glasses can miss those of real films by about 2 eV either way. Silica's is 9.9 eV against a measured 8.9 (Afanas'ev and Stesmans, 2000), and MgO's barriers on GaN are 2.3 eV for holes and 0.1 for electrons, against a measured 1.2 and 2.8 (Supardan and colleagues, 2019)."], "against_photoemission": "This very pair wasn't compared. In the check's Ta₂O₅ on GaN, the insulator's conduction edge over the channel's valence edge is 0.78 eV above one group's measured value, and the barrier for holes is 0.44 eV above one group's measured value. This design may miss by another amount.", "quench_ps": 13.8, "partly_crystallised": false, "strongest_bragg_peak_of_the_cations": 0.224, "barriers_ev": {"electrons": 1.564, "holes": 1.565}, "r2scan_gap_at_one_k_point_ev": 2.29, "largest_force_left_ev_angstrom": 0.462, "structure_from_learned_potential": {"lattice_angstrom": [[9.567, 5.524, 0.0], [-9.567, 5.524, 0.0], [0.0, 0.0, 48.663]], "sites_fractional": [["Ga", 0.0011, 0.5014, 0.5775], ["Ga", 0.1681, 0.8294, 0.5744], ["Ga", 0.0053, 0.0002, 0.5757], ["Ga", 0.1656, 0.3316, 0.5758], ["Ga", 0.3323, 0.6645, 0.5769], ["Ga", 0.3365, 0.1692, 0.5749], ["Ga", 0.5021, 0.4993, 0.5769], ["Ga", 0.6634, 0.8311, 0.5764], ["Ga", 0.498, 0.9978, 0.5756], ["Ga", 0.6672, 0.3325, 0.5771], ["Ga", 0.8355, 0.6694, 0.5768], ["Ga", 0.8318, 0.1645, 0.5784], ["N", 0.1671, 0.663, 0.5622], ["N", 0.3332, 0.0002, 0.5632], ["N", 0.1685, 0.167, 0.5621], ["N", 0.3343, 0.4983, 0.5639], ["N", 0.4976, 0.8305, 0.5628], ["N", 0.5032, 0.3346, 0.5625], ["N", 0.6679, 0.6676, 0.5636], ["N", 0.8351, 0.9991, 0.5646], ["N", 0.6674, 0.1659, 0.5637], ["N", 0.8337, 0.501, 0.5643], ["N", 0.0019, 0.8327, 0.5624], ["N", 0.9965, 0.3311, 0.5645], ["Ga", 0.1667, 0.6656, 0.5229], ["Ga", 0.3334, 0.0002, 0.523], ["Ga", 0.1669, 0.1667, 0.5227], ["Ga", 0.3338, 0.5, 0.5236], ["Ga", 0.4993, 0.8325, 0.5231], ["Ga", 0.5009, 0.3339, 0.523], ["Ga", 0.6669, 0.6668, 0.5235], ["Ga", 0.8336, 0.0002, 0.5238], ["Ga", 0.6672, 0.167, 0.5236], ["Ga", 0.8335, 0.5002, 0.5239], ["Ga", 1.0, 0.8332, 0.5229], ["Ga", 0.9991, 0.3329, 0.5239], ["N", 0.0, 0.5, 0.51], ["N", 0.1667, 0.8333, 0.51], ["N", 0.0, 0.0, 0.51], ["N", 0.1667, 0.3333, 0.51], ["N", 0.3333, 0.6667, 0.51], ["N", 0.3333, 0.1667, 0.51], ["N", 0.5, 0.5, 0.51], ["N", 0.6667, 0.8333, 0.51], ["N", 0.5, 0.0, 0.51], ["N", 0.6667, 0.3333, 0.51], ["N", 0.8333, 0.6667, 0.51], ["N", 0.8333, 0.1667, 0.51], ["Ga", 0.0, 0.5, 0.4698], ["Ga", 0.1667, 0.8333, 0.4698], ["Ga", 0.0, 0.0, 0.4698], ["Ga", 0.1667, 0.3333, 0.4698], ["Ga", 0.3333, 0.6667, 0.4698], ["Ga", 0.3333, 0.1667, 0.4698], ["Ga", 0.5, 0.5, 0.4698], ["Ga", 0.6667, 0.8333, 0.4698], ["Ga", 0.5, 0.0, 0.4698], ["Ga", 0.6667, 0.3333, 0.4698], ["Ga", 0.8333, 0.6667, 0.4698], ["Ga", 0.8333, 0.1667, 0.4698], ["N", 0.1667, 0.6667, 0.4567], ["N", 0.3333, 1.0, 0.4567], ["N", 0.1667, 0.1667, 0.4567], ["N", 0.3333, 0.5, 0.4567], ["N", 0.5, 0.8333, 0.4567], ["N", 0.5, 0.3333, 0.4567], ["N", 0.6667, 0.6667, 0.4567], ["N", 0.8333, 1.0, 0.4567], ["N", 0.6667, 0.1667, 0.4567], ["N", 0.8333, 0.5, 0.4567], ["N", 0.0, 0.8333, 0.4567], ["N", 1.0, 0.3333, 0.4567], ["Ga", 0.1667, 0.6667, 0.4165], ["Ga", 0.3333, 1.0, 0.4165], ["Ga", 0.1667, 0.1667, 0.4165], ["Ga", 0.3333, 0.5, 0.4165], ["Ga", 0.5, 0.8333, 0.4165], ["Ga", 0.5, 0.3333, 0.4165], ["Ga", 0.6667, 0.6667, 0.4165], ["Ga", 0.8333, 1.0, 0.4165], ["Ga", 0.6667, 0.1667, 0.4165], ["Ga", 0.8333, 0.5, 0.4165], ["Ga", 0.0, 0.8333, 0.4165], ["Ga", 1.0, 0.3333, 0.4165], ["N", 0.0, 0.5, 0.4033], ["N", 0.1667, 0.8333, 0.4033], ["N", 0.0, 0.0, 0.4033], ["N", 0.1667, 0.3333, 0.4033], ["N", 0.3333, 0.6667, 0.4033], ["N", 0.3333, 0.1667, 0.4033], ["N", 0.5, 0.5, 0.4033], ["N", 0.6667, 0.8333, 0.4033], ["N", 0.5, 0.0, 0.4033], ["N", 0.6667, 0.3333, 0.4033], ["N", 0.8333, 0.6667, 0.4033], ["N", 0.8333, 0.1667, 0.4033], ["Ga", 0.0, 0.5, 0.3631], ["Ga", 0.1667, 0.8333, 0.3631], ["Ga", 0.0, 0.0, 0.3631], ["Ga", 0.1667, 0.3333, 0.3631], ["Ga", 0.3333, 0.6667, 0.3631], ["Ga", 0.3333, 0.1667, 0.3631], ["Ga", 0.5, 0.5, 0.3631], ["Ga", 0.6667, 0.8333, 0.3631], ["Ga", 0.5, 0.0, 0.3631], ["Ga", 0.6667, 0.3333, 0.3631], ["Ga", 0.8333, 0.6667, 0.3631], ["Ga", 0.8333, 0.1667, 0.3631], ["N", 0.1667, 0.6667, 0.3499], ["N", 0.3333, 1.0, 0.3499], ["N", 0.1667, 0.1667, 0.3499], ["N", 0.3333, 0.5, 0.3499], ["N", 0.5, 0.8333, 0.3499], ["N", 0.5, 0.3333, 0.3499], ["N", 0.6667, 0.6667, 0.3499], ["N", 0.8333, 1.0, 0.3499], ["N", 0.6667, 0.1667, 0.3499], ["N", 0.8333, 0.5, 0.3499], ["N", 0.0, 0.8333, 0.3499], ["N", 1.0, 0.3333, 0.3499], ["H", 0.3333, 1.0, 0.329], ["H", 0.1667, 0.1667, 0.329], ["H", 0.3333, 0.5, 0.329], ["H", 0.5, 0.8333, 0.329], ["H", 0.6667, 0.6667, 0.329], ["H", 0.6667, 0.1667, 0.329], ["H", 0.8333, 0.5, 0.329], ["H", 0.0, 0.8333, 0.329], ["H", 1.0, 0.3333, 0.329], ["Ga", 0.0006, 0.5027, 0.0003], ["Ga", 0.167, 0.8369, 0.0003], ["Ga", 0.0004, 0.0036, 0.9998], ["Ga", 0.1658, 0.3377, 0.0014], ["Ga", 0.336, 0.6734, 0.0013], ["Ga", 0.3313, 0.1694, 0.0006], ["Ga", 0.4986, 0.503, 0.0007], ["Ga", 0.6642, 0.8367, 0.002], ["Ga", 0.4975, 0.0043, 0.0004], ["Ga", 0.6605, 0.3351, 0.0002], ["Ga", 0.8309, 0.6703, 0.998], ["Ga", 0.8328, 0.1701, 0.998], ["N", 0.1661, 0.6691, 0.0134], ["N", 0.3319, 0.0033, 0.014], ["N", 0.1651, 0.1705, 0.0132], ["N", 0.3341, 0.5055, 0.0138], ["N", 0.4988, 0.8389, 0.014], ["N", 0.4975, 0.3374, 0.014], ["N", 0.6674, 0.6701, 0.0137], ["N", 0.8335, 0.0036, 0.0127], ["N", 0.6651, 0.1698, 0.0128], ["N", 0.8322, 0.5035, 0.0115], ["N", 0.9979, 0.8342, 0.0123], ["N", 0.9972, 0.3351, 0.0135], ["Ga", 0.1665, 0.6669, 0.0534], ["Ga", 0.3334, 0.0004, 0.0535], ["Ga", 0.1667, 0.1671, 0.0533], ["Ga", 0.3339, 0.5008, 0.0536], ["Ga", 0.4997, 0.8342, 0.0538], ["Ga", 0.4998, 0.3339, 0.0536], ["Ga", 0.6673, 0.6668, 0.0534], ["Ga", 0.8339, 0.0012, 0.053], ["Ga", 0.6669, 0.1671, 0.0529], ["Ga", 0.8332, 0.5008, 0.0526], ["Ga", 0.9993, 0.833, 0.0527], ["Ga", 0.9991, 0.3331, 0.0532], ["N", 0.0, 0.5, 0.0665], ["N", 0.1667, 0.8333, 0.0665], ["N", 0.0, 0.0, 0.0665], ["N", 0.1667, 0.3333, 0.0665], ["N", 0.3333, 0.6667, 0.0665], ["N", 0.3333, 0.1667, 0.0665], ["N", 0.5, 0.5, 0.0665], ["N", 0.6667, 0.8333, 0.0665], ["N", 0.5, 0.0, 0.0665], ["N", 0.6667, 0.3333, 0.0665], ["N", 0.8333, 0.6667, 0.0665], ["N", 0.8333, 0.1667, 0.0665], ["Ga", 0.0, 0.5, 0.1067], ["Ga", 0.1667, 0.8333, 0.1067], ["Ga", 0.0, 0.0, 0.1067], ["Ga", 0.1667, 0.3333, 0.1067], ["Ga", 0.3333, 0.6667, 0.1067], ["Ga", 0.3333, 0.1667, 0.1067], ["Ga", 0.5, 0.5, 0.1067], ["Ga", 0.6667, 0.8333, 0.1067], ["Ga", 0.5, 0.0, 0.1067], ["Ga", 0.6667, 0.3333, 0.1067], ["Ga", 0.8333, 0.6667, 0.1067], ["Ga", 0.8333, 0.1667, 0.1067], ["N", 0.1667, 0.6667, 0.1199], ["N", 0.3333, 1.0, 0.1199], ["N", 0.1667, 0.1667, 0.1199], ["N", 0.3333, 0.5, 0.1199], ["N", 0.5, 0.8333, 0.1199], ["N", 0.5, 0.3333, 0.1199], ["N", 0.6667, 0.6667, 0.1199], ["N", 0.8333, 1.0, 0.1199], ["N", 0.6667, 0.1667, 0.1199], ["N", 0.8333, 0.5, 0.1199], ["N", 0.0, 0.8333, 0.1199], ["N", 1.0, 0.3333, 0.1199], ["Ga", 0.1667, 0.6667, 0.1601], ["Ga", 0.3333, 1.0, 0.1601], ["Ga", 0.1667, 0.1667, 0.1601], ["Ga", 0.3333, 0.5, 0.1601], ["Ga", 0.5, 0.8333, 0.1601], ["Ga", 0.5, 0.3333, 0.1601], ["Ga", 0.6667, 0.6667, 0.1601], ["Ga", 0.8333, 1.0, 0.1601], ["Ga", 0.6667, 0.1667, 0.1601], ["Ga", 0.8333, 0.5, 0.1601], ["Ga", 0.0, 0.8333, 0.1601], ["Ga", 1.0, 0.3333, 0.1601], ["N", 0.0, 0.5, 0.1733], ["N", 0.1667, 0.8333, 0.1733], ["N", 0.0, 0.0, 0.1733], ["N", 0.1667, 0.3333, 0.1733], ["N", 0.3333, 0.6667, 0.1733], ["N", 0.3333, 0.1667, 0.1733], ["N", 0.5, 0.5, 0.1733], ["N", 0.6667, 0.8333, 0.1733], ["N", 0.5, 0.0, 0.1733], ["N", 0.6667, 0.3333, 0.1733], ["N", 0.8333, 0.6667, 0.1733], ["N", 0.8333, 0.1667, 0.1733], ["Ga", 0.0, 0.5, 0.2135], ["Ga", 0.1667, 0.8333, 0.2135], ["Ga", 0.0, 0.0, 0.2135], ["Ga", 0.1667, 0.3333, 0.2135], ["Ga", 0.3333, 0.6667, 0.2135], ["Ga", 0.3333, 0.1667, 0.2135], ["Ga", 0.5, 0.5, 0.2135], ["Ga", 0.6667, 0.8333, 0.2135], ["Ga", 0.5, 0.0, 0.2135], ["Ga", 0.6667, 0.3333, 0.2135], ["Ga", 0.8333, 0.6667, 0.2135], ["Ga", 0.8333, 0.1667, 0.2135], ["N", 0.1667, 0.6667, 0.2266], ["N", 0.3333, 1.0, 0.2266], ["N", 0.1667, 0.1667, 0.2266], ["N", 0.3333, 0.5, 0.2266], ["N", 0.5, 0.8333, 0.2266], ["N", 0.5, 0.3333, 0.2266], ["N", 0.6667, 0.6667, 0.2266], ["N", 0.8333, 1.0, 0.2266], ["N", 0.6667, 0.1667, 0.2266], ["N", 0.8333, 0.5, 0.2266], ["N", 0.0, 0.8333, 0.2266], ["N", 1.0, 0.3333, 0.2266], ["H", 0.3333, 1.0, 0.2476], ["H", 0.1667, 0.1667, 0.2476], ["H", 0.3333, 0.5, 0.2476], ["H", 0.5, 0.8333, 0.2476], ["H", 0.6667, 0.6667, 0.2476], ["H", 0.6667, 0.1667, 0.2476], ["H", 0.8333, 0.5, 0.2476], ["H", 0.0, 0.8333, 0.2476], ["H", 1.0, 0.3333, 0.2476], ["O", 0.0365, 0.7002, 0.6586], ["O", 0.6421, 0.3201, 0.855], ["Ta", 0.8952, 0.0104, 0.6817], ["O", 0.235, 0.4838, 0.9114], ["Ta", 0.6516, 0.6834, 0.9441], ["O", 0.4969, 0.9837, 0.6131], ["O", 0.5132, 0.0638, 0.7889], ["Ca", 0.4049, 0.6661, 0.8892], ["O", 0.338, 0.3267, 0.656], ["O", 0.4215, 0.5109, 0.7929], ["Ta", 0.9861, 0.9706, 0.9255], ["O", 0.2962, 0.8122, 0.8181], ["O", 0.0556, 0.1276, 0.9049], ["O", 0.1495, 0.2936, 0.6128], ["Ta", 0.0217, 0.6697, 0.896], ["O", 0.2343, 0.5799, 0.8535], ["O", 0.2067, 0.0033, 0.6525], ["O", 0.136, 0.9052, 0.7606], ["O", 0.581, 0.6379, 0.9083], ["Ca", 0.0305, 0.3624, 0.7693], ["Ca", 0.6814, 0.6944, 0.644], ["O", 0.8809, 0.1314, 0.7556], ["O", 0.4757, 0.3279, 0.9115], ["O", 0.1797, 0.385, 0.9648], ["Ta", 0.4941, 0.9195, 0.8122], ["O", 0.4637, 0.8712, 0.9101], ["Ca", 0.9608, 0.7473, 0.6996], ["O", 0.017, 0.5101, 0.9615], ["O", 0.7155, 0.9134, 0.6647], ["Ta", 0.1932, 0.1863, 0.6352], ["O", 0.8961, 0.4357, 0.6987], ["O", 0.3307, 0.6876, 0.9617], ["O", 0.7342, 0.6517, 0.7109], ["O", 0.6531, 0.33, 0.6148], ["Ta", 0.3545, 0.5547, 0.8249], ["O", 0.0202, 0.8267, 0.9107], ["Ta", 0.1842, 0.5273, 0.9447], ["O", 0.1063, 0.7283, 0.8625], ["O", 0.57, 0.0107, 0.8433], ["Ta", 0.709, 0.1044, 0.766], ["O", 0.4998, 0.7383, 0.8243], ["O", 0.8604, 0.7157, 0.6142], ["O", 0.8789, 0.1806, 0.6902], ["Ta", 0.8245, 0.3809, 0.8684], ["O", 0.7963, 0.8874, 0.9221], ["Ca", 0.3862, 0.0727, 0.7483], ["O", 0.6336, 0.9214, 0.7858], ["O", 0.1408, 0.4966, 0.665], ["Ta", 0.127, 0.6377, 0.8278], ["O", 0.9438, 0.468, 0.839], ["Ta", 0.3321, 0.8789, 0.9372], ["Ta", 0.3583, 0.3462, 0.7652], ["Ca", 0.5083, 0.0738, 0.8814], ["O", 0.0525, 0.0044, 0.6129], ["O", 0.1786, 0.5309, 0.8038], ["O", 0.8773, 0.8512, 0.7774], ["Ta", 0.6421, 0.9868, 0.6337], ["O", 0.4857, 0.9945, 0.9618], ["O", 0.113, 0.4043, 0.7253], ["Ca", 0.8235, 0.3477, 0.9396], ["O", 0.6356, 0.8221, 0.9641], ["O", 0.6118, 0.0945, 0.735], ["Ta", 0.527, 0.3547, 0.6367], ["O", 0.3511, 0.1994, 0.6127], ["O", 0.3453, 0.0314, 0.9176], ["O", 0.7957, 0.1317, 0.6166], ["O", 0.307, 0.8085, 0.6579], ["O", 0.5682, 0.0351, 0.6655], ["Ca", 0.6382, 0.7137, 0.7834], ["O", 0.4417, 0.2636, 0.7834], ["Ca", 0.0466, 0.0668, 0.7533], ["O", 0.3331, 0.9845, 0.7045], ["O", 0.7904, 0.2825, 0.7823], ["O", 0.6408, 0.3346, 0.9623], ["O", 0.8406, 0.2272, 0.8743], ["O", 0.1936, 0.8481, 0.9633], ["O", 0.6227, 0.4851, 0.6636], ["O", 0.5084, 0.5036, 0.743], ["Ca", 0.0761, 0.3183, 0.8849], ["O", 0.4082, 0.4781, 0.8525], ["Ca", 0.6748, 0.0055, 0.9347], ["O", 0.5284, 0.5026, 0.6141], ["Ca", 0.5819, 0.4778, 0.8792], ["O", 0.0618, 0.1437, 0.6647], ["O", 0.6389, 0.8315, 0.6142], ["Ta", 0.698, 0.5267, 0.7382], ["O", 0.5125, 0.5324, 0.9632], ["Ta", 0.1683, 0.6375, 0.6379], ["O", 0.1562, 0.8016, 0.612], ["O", 0.4838, 0.2074, 0.6662], ["Ca", 0.439, 0.3516, 0.6979], ["Ca", 0.6804, 0.2247, 0.695], ["O", 0.1819, 0.6979, 0.9186], ["O", 0.9706, 0.4654, 0.9008], ["Ta", 0.3698, 0.996, 0.6684], ["Ta", 0.4874, 0.2184, 0.9372], ["O", 0.9198, 0.6341, 0.7415], ["O", 0.7281, 0.5624, 0.7785], ["O", 0.1748, 0.2777, 0.7778], ["O", 0.3492, 0.1807, 0.9637], ["O", 0.6182, 0.3484, 0.7238], ["O", 0.8252, 0.5597, 0.8851], ["O", 0.9157, 0.8575, 0.6631], ["O", 0.0179, 0.518, 0.6148], ["O", 0.0162, 0.6821, 0.8039], ["Ta", 0.9712, 0.7542, 0.7725], ["Ta", 0.0194, 0.3779, 0.6932], ["O", 0.9376, 0.9565, 0.714], ["O", 0.8075, 0.6785, 0.9594], ["O", 0.6319, 0.1906, 0.9169], ["O", 0.2987, 0.222, 0.7347], ["Ta", 0.029, 0.8325, 0.6347], ["Ca", 0.6494, 0.3415, 0.8037], ["O", 0.8266, 0.1756, 0.9612], ["O", 0.3064, 0.6485, 0.6143], ["O", 0.0207, 0.013, 0.9623]]}, "structure_after_r2scan": {"lattice_angstrom": [[9.567, 5.524, 0.0], [-9.567, 5.524, 0.0], [0.0, 0.0, 48.663]], "sites_fractional": [["Ga", 0.0027, 0.5009, 0.5773], ["Ga", 0.1701, 0.8291, 0.5745], ["Ga", 0.0085, 0.001, 0.5767], ["Ga", 0.1682, 0.3317, 0.5769], ["Ga", 0.3337, 0.6644, 0.5773], ["Ga", 0.3392, 0.1704, 0.5755], ["Ga", 0.5044, 0.499, 0.5776], ["Ga", 0.6656, 0.8323, 0.5751], ["Ga", 0.4999, 0.9987, 0.5763], ["Ga", 0.669, 0.3329, 0.5765], ["Ga", 0.839, 0.6717, 0.5767], ["Ga", 0.8342, 0.1652, 0.5776], ["N", 0.169, 0.663, 0.5623], ["N", 0.3354, 0.0008, 0.5636], ["N", 0.1707, 0.1677, 0.5627], ["N", 0.3365, 0.4984, 0.5645], ["N", 0.4982, 0.8313, 0.5629], ["N", 0.5049, 0.3354, 0.5626], ["N", 0.6697, 0.6672, 0.5637], ["N", 0.8385, 0.9999, 0.5645], ["N", 0.669, 0.1657, 0.5636], ["N", 0.8362, 0.5023, 0.5644], ["N", 0.0053, 0.8349, 0.5625], ["N", 0.0002, 0.3314, 0.5645], ["Ga", 0.167, 0.6657, 0.5229], ["Ga", 0.3338, 0.0004, 0.5232], ["Ga", 0.1671, 0.1669, 0.5231], ["Ga", 0.334, 0.4999, 0.5239], ["Ga", 0.4989, 0.8327, 0.5231], ["Ga", 0.5009, 0.3341, 0.5231], ["Ga", 0.6669, 0.6662, 0.5235], ["Ga", 0.8346, 0.0005, 0.5237], ["Ga", 0.6671, 0.1667, 0.5235], ["Ga", 0.8339, 0.5006, 0.5238], ["Ga", 0.0004, 0.8337, 0.523], ["Ga", 1.0, 0.3331, 0.5239], ["N", 0.0, 0.5, 0.51], ["N", 0.1667, 0.8333, 0.51], ["N", 0.0, 0.0, 0.51], ["N", 0.1667, 0.3333, 0.51], ["N", 0.3333, 0.6667, 0.51], ["N", 0.3333, 0.1667, 0.51], ["N", 0.5, 0.5, 0.51], ["N", 0.6667, 0.8333, 0.51], ["N", 0.5, 0.0, 0.51], ["N", 0.6667, 0.3333, 0.51], ["N", 0.8333, 0.6667, 0.51], ["N", 0.8333, 0.1667, 0.51], ["Ga", 0.0, 0.5, 0.4698], ["Ga", 0.1667, 0.8333, 0.4698], ["Ga", 0.0, 0.0, 0.4698], ["Ga", 0.1667, 0.3333, 0.4698], ["Ga", 0.3333, 0.6667, 0.4698], ["Ga", 0.3333, 0.1667, 0.4698], ["Ga", 0.5, 0.5, 0.4698], ["Ga", 0.6667, 0.8333, 0.4698], ["Ga", 0.5, 0.0, 0.4698], ["Ga", 0.6667, 0.3333, 0.4698], ["Ga", 0.8333, 0.6667, 0.4698], ["Ga", 0.8333, 0.1667, 0.4698], ["N", 0.1667, 0.6667, 0.4567], ["N", 0.3333, 1.0, 0.4567], ["N", 0.1667, 0.1667, 0.4567], ["N", 0.3333, 0.5, 0.4567], ["N", 0.5, 0.8333, 0.4567], ["N", 0.5, 0.3333, 0.4567], ["N", 0.6667, 0.6667, 0.4567], ["N", 0.8333, 1.0, 0.4567], ["N", 0.6667, 0.1667, 0.4567], ["N", 0.8333, 0.5, 0.4567], ["N", 0.0, 0.8333, 0.4567], ["N", 1.0, 0.3333, 0.4567], ["Ga", 0.1667, 0.6667, 0.4165], ["Ga", 0.3333, 1.0, 0.4165], ["Ga", 0.1667, 0.1667, 0.4165], ["Ga", 0.3333, 0.5, 0.4165], ["Ga", 0.5, 0.8333, 0.4165], ["Ga", 0.5, 0.3333, 0.4165], ["Ga", 0.6667, 0.6667, 0.4165], ["Ga", 0.8333, 1.0, 0.4165], ["Ga", 0.6667, 0.1667, 0.4165], ["Ga", 0.8333, 0.5, 0.4165], ["Ga", 0.0, 0.8333, 0.4165], ["Ga", 1.0, 0.3333, 0.4165], ["N", 0.0, 0.5, 0.4033], ["N", 0.1667, 0.8333, 0.4033], ["N", 0.0, 0.0, 0.4033], ["N", 0.1667, 0.3333, 0.4033], ["N", 0.3333, 0.6667, 0.4033], ["N", 0.3333, 0.1667, 0.4033], ["N", 0.5, 0.5, 0.4033], ["N", 0.6667, 0.8333, 0.4033], ["N", 0.5, 0.0, 0.4033], ["N", 0.6667, 0.3333, 0.4033], ["N", 0.8333, 0.6667, 0.4033], ["N", 0.8333, 0.1667, 0.4033], ["Ga", 0.0, 0.5, 0.3631], ["Ga", 0.1667, 0.8333, 0.3631], ["Ga", 0.0, 0.0, 0.3631], ["Ga", 0.1667, 0.3333, 0.3631], ["Ga", 0.3333, 0.6667, 0.3631], ["Ga", 0.3333, 0.1667, 0.3631], ["Ga", 0.5, 0.5, 0.3631], ["Ga", 0.6667, 0.8333, 0.3631], ["Ga", 0.5, 0.0, 0.3631], ["Ga", 0.6667, 0.3333, 0.3631], ["Ga", 0.8333, 0.6667, 0.3631], ["Ga", 0.8333, 0.1667, 0.3631], ["N", 0.1667, 0.6667, 0.3499], ["N", 0.3333, 1.0, 0.3499], ["N", 0.1667, 0.1667, 0.3499], ["N", 0.3333, 0.5, 0.3499], ["N", 0.5, 0.8333, 0.3499], ["N", 0.5, 0.3333, 0.3499], ["N", 0.6667, 0.6667, 0.3499], ["N", 0.8333, 1.0, 0.3499], ["N", 0.6667, 0.1667, 0.3499], ["N", 0.8333, 0.5, 0.3499], ["N", 0.0, 0.8333, 0.3499], ["N", 1.0, 0.3333, 0.3499], ["H", 0.3333, 1.0, 0.329], ["H", 0.1667, 0.1667, 0.329], ["H", 0.3333, 0.5, 0.329], ["H", 0.5, 0.8333, 0.329], ["H", 0.6667, 0.6667, 0.329], ["H", 0.6667, 0.1667, 0.329], ["H", 0.8333, 0.5, 0.329], ["H", 0.0, 0.8333, 0.329], ["H", 1.0, 0.3333, 0.329], ["Ga", 0.0052, 0.5066, 0.0004], ["Ga", 0.1686, 0.8377, 0.0], ["Ga", 0.0008, 0.0026, 1.0], ["Ga", 0.1647, 0.3386, 0.0], ["Ga", 0.3338, 0.6717, 0.0003], ["Ga", 0.3306, 0.171, 0.0014], ["Ga", 0.5001, 0.5049, 0.0001], ["Ga", 0.6654, 0.8379, 0.0008], ["Ga", 0.5004, 0.0073, 0.0009], ["Ga", 0.661, 0.3339, 0.0012], ["Ga", 0.8323, 0.6707, 0.9983], ["Ga", 0.8346, 0.1721, 0.9985], ["N", 0.1694, 0.6724, 0.0138], ["N", 0.3333, 0.0055, 0.0138], ["N", 0.1645, 0.1719, 0.013], ["N", 0.334, 0.5053, 0.0129], ["N", 0.4989, 0.8386, 0.013], ["N", 0.4978, 0.3387, 0.0138], ["N", 0.6683, 0.6717, 0.0134], ["N", 0.8342, 0.0039, 0.0124], ["N", 0.667, 0.1703, 0.0136], ["N", 0.8327, 0.5033, 0.0116], ["N", 0.9997, 0.834, 0.0125], ["N", 0.9994, 0.3375, 0.0136], ["Ga", 0.1672, 0.6674, 0.0535], ["Ga", 0.3333, 0.0004, 0.0536], ["Ga", 0.1662, 0.1676, 0.0533], ["Ga", 0.3335, 0.5006, 0.0532], ["Ga", 0.4997, 0.8339, 0.0534], ["Ga", 0.4998, 0.3343, 0.0537], ["Ga", 0.6673, 0.6673, 0.0532], ["Ga", 0.8337, 0.001, 0.0529], ["Ga", 0.6672, 0.167, 0.0534], ["Ga", 0.8336, 0.5009, 0.0527], ["Ga", 0.9997, 0.8329, 0.0529], ["Ga", 0.9996, 0.3335, 0.0532], ["N", 0.0, 0.5, 0.0665], ["N", 0.1667, 0.8333, 0.0665], ["N", 0.0, 0.0, 0.0665], ["N", 0.1667, 0.3333, 0.0665], ["N", 0.3333, 0.6667, 0.0665], ["N", 0.3333, 0.1667, 0.0665], ["N", 0.5, 0.5, 0.0665], ["N", 0.6667, 0.8333, 0.0665], ["N", 0.5, 0.0, 0.0665], ["N", 0.6667, 0.3333, 0.0665], ["N", 0.8333, 0.6667, 0.0665], ["N", 0.8333, 0.1667, 0.0665], ["Ga", 0.0, 0.5, 0.1067], ["Ga", 0.1667, 0.8333, 0.1067], ["Ga", 0.0, 0.0, 0.1067], ["Ga", 0.1667, 0.3333, 0.1067], ["Ga", 0.3333, 0.6667, 0.1067], ["Ga", 0.3333, 0.1667, 0.1067], ["Ga", 0.5, 0.5, 0.1067], ["Ga", 0.6667, 0.8333, 0.1067], ["Ga", 0.5, 0.0, 0.1067], ["Ga", 0.6667, 0.3333, 0.1067], ["Ga", 0.8333, 0.6667, 0.1067], ["Ga", 0.8333, 0.1667, 0.1067], ["N", 0.1667, 0.6667, 0.1199], ["N", 0.3333, 1.0, 0.1199], ["N", 0.1667, 0.1667, 0.1199], ["N", 0.3333, 0.5, 0.1199], ["N", 0.5, 0.8333, 0.1199], ["N", 0.5, 0.3333, 0.1199], ["N", 0.6667, 0.6667, 0.1199], ["N", 0.8333, 1.0, 0.1199], ["N", 0.6667, 0.1667, 0.1199], ["N", 0.8333, 0.5, 0.1199], ["N", 0.0, 0.8333, 0.1199], ["N", 1.0, 0.3333, 0.1199], ["Ga", 0.1667, 0.6667, 0.1601], ["Ga", 0.3333, 1.0, 0.1601], ["Ga", 0.1667, 0.1667, 0.1601], ["Ga", 0.3333, 0.5, 0.1601], ["Ga", 0.5, 0.8333, 0.1601], ["Ga", 0.5, 0.3333, 0.1601], ["Ga", 0.6667, 0.6667, 0.1601], ["Ga", 0.8333, 1.0, 0.1601], ["Ga", 0.6667, 0.1667, 0.1601], ["Ga", 0.8333, 0.5, 0.1601], ["Ga", 0.0, 0.8333, 0.1601], ["Ga", 1.0, 0.3333, 0.1601], ["N", 0.0, 0.5, 0.1733], ["N", 0.1667, 0.8333, 0.1733], ["N", 0.0, 0.0, 0.1733], ["N", 0.1667, 0.3333, 0.1733], ["N", 0.3333, 0.6667, 0.1733], ["N", 0.3333, 0.1667, 0.1733], ["N", 0.5, 0.5, 0.1733], ["N", 0.6667, 0.8333, 0.1733], ["N", 0.5, 0.0, 0.1733], ["N", 0.6667, 0.3333, 0.1733], ["N", 0.8333, 0.6667, 0.1733], ["N", 0.8333, 0.1667, 0.1733], ["Ga", 0.0, 0.5, 0.2135], ["Ga", 0.1667, 0.8333, 0.2135], ["Ga", 0.0, 0.0, 0.2135], ["Ga", 0.1667, 0.3333, 0.2135], ["Ga", 0.3333, 0.6667, 0.2135], ["Ga", 0.3333, 0.1667, 0.2135], ["Ga", 0.5, 0.5, 0.2135], ["Ga", 0.6667, 0.8333, 0.2135], ["Ga", 0.5, 0.0, 0.2135], ["Ga", 0.6667, 0.3333, 0.2135], ["Ga", 0.8333, 0.6667, 0.2135], ["Ga", 0.8333, 0.1667, 0.2135], ["N", 0.1667, 0.6667, 0.2266], ["N", 0.3333, 1.0, 0.2266], ["N", 0.1667, 0.1667, 0.2266], ["N", 0.3333, 0.5, 0.2266], ["N", 0.5, 0.8333, 0.2266], ["N", 0.5, 0.3333, 0.2266], ["N", 0.6667, 0.6667, 0.2266], ["N", 0.8333, 1.0, 0.2266], ["N", 0.6667, 0.1667, 0.2266], ["N", 0.8333, 0.5, 0.2266], ["N", 0.0, 0.8333, 0.2266], ["N", 1.0, 0.3333, 0.2266], ["H", 0.3333, 1.0, 0.2476], ["H", 0.1667, 0.1667, 0.2476], ["H", 0.3333, 0.5, 0.2476], ["H", 0.5, 0.8333, 0.2476], ["H", 0.6667, 0.6667, 0.2476], ["H", 0.6667, 0.1667, 0.2476], ["H", 0.8333, 0.5, 0.2476], ["H", 0.0, 0.8333, 0.2476], ["H", 1.0, 0.3333, 0.2476], ["O", 0.0339, 0.6866, 0.6568], ["O", 0.6478, 0.2481, 0.8559], ["Ta", 0.9044, 0.9994, 0.6819], ["O", 0.2779, 0.4907, 0.9125], ["Ta", 0.6598, 0.6853, 0.9433], ["O", 0.5031, 0.9885, 0.6142], ["O", 0.526, 0.0193, 0.8027], ["Ca", 0.429, 0.6886, 0.8875], ["O", 0.3567, 0.3284, 0.6578], ["O", 0.4015, 0.4438, 0.798], ["Ta", 0.0004, 0.9397, 0.9268], ["O", 0.2856, 0.736, 0.8154], ["O", 0.09, 0.093, 0.9058], ["O", 0.1606, 0.2967, 0.6143], ["Ta", 0.0293, 0.6345, 0.8969], ["O", 0.2381, 0.5528, 0.8573], ["O", 0.2167, 0.002, 0.6523], ["O", 0.1193, 0.8396, 0.7614], ["O", 0.5952, 0.6316, 0.9069], ["Ca", 0.0086, 0.307, 0.7726], ["Ca", 0.6857, 0.698, 0.6419], ["O", 0.8586, 0.0694, 0.7632], ["O", 0.4761, 0.2978, 0.9119], ["O", 0.1698, 0.3767, 0.9629], ["Ta", 0.4773, 0.8465, 0.8196], ["O", 0.492, 0.876, 0.9145], ["Ca", 0.8754, 0.6292, 0.6916], ["O", 0.0277, 0.5242, 0.9627], ["O", 0.7289, 0.9133, 0.6628], ["Ta", 0.208, 0.1907, 0.6362], ["O", 0.8682, 0.4086, 0.6959], ["O", 0.3279, 0.6831, 0.9609], ["O", 0.6868, 0.5948, 0.7163], ["O", 0.6571, 0.3289, 0.614], ["Ta", 0.3306, 0.4859, 0.83], ["O", 0.0132, 0.7814, 0.9116], ["Ta", 0.1811, 0.5174, 0.9408], ["O", 0.0938, 0.6927, 0.8617], ["O", 0.5144, 0.8995, 0.8555], ["Ta", 0.6887, 0.0457, 0.7739], ["O", 0.494, 0.6656, 0.8312], ["O", 0.8691, 0.7243, 0.6138], ["O", 0.8767, 0.1657, 0.6898], ["Ta", 0.806, 0.3086, 0.8787], ["O", 0.8148, 0.8797, 0.9209], ["Ca", 0.3605, 0.0113, 0.7501], ["O", 0.6151, 0.8555, 0.7921], ["O", 0.1336, 0.489, 0.6666], ["Ta", 0.1013, 0.5675, 0.8318], ["O", 0.9393, 0.4245, 0.849], ["Ta", 0.3469, 0.8637, 0.9395], ["Ta", 0.3322, 0.2777, 0.7703], ["Ca", 0.4941, 0.0499, 0.8821], ["O", 0.0581, 0.0076, 0.6142], ["O", 0.149, 0.4429, 0.8115], ["O", 0.8633, 0.7825, 0.7812], ["Ta", 0.6535, 0.9887, 0.6329], ["O", 0.4959, 0.015, 0.962], ["O", 0.0749, 0.3836, 0.7279], ["Ca", 0.8316, 0.3659, 0.9431], ["O", 0.6476, 0.8291, 0.9625], ["O", 0.588, 0.0338, 0.7431], ["Ta", 0.5483, 0.3629, 0.6385], ["O", 0.3582, 0.2005, 0.6132], ["O", 0.3535, 0.0156, 0.9187], ["O", 0.805, 0.135, 0.6159], ["O", 0.3051, 0.8009, 0.6591], ["O", 0.5752, 0.0233, 0.6659], ["Ca", 0.6239, 0.6535, 0.7906], ["O", 0.4126, 0.1862, 0.787], ["Ca", 0.0191, 0.0014, 0.7572], ["O", 0.3689, 0.0072, 0.7032], ["O", 0.7776, 0.2333, 0.7859], ["O", 0.6329, 0.3169, 0.9632], ["O", 0.8834, 0.1969, 0.8813], ["O", 0.2026, 0.8478, 0.963], ["O", 0.6751, 0.5036, 0.661], ["O", 0.4685, 0.4312, 0.747], ["Ca", 0.131, 0.299, 0.8877], ["O", 0.3548, 0.3832, 0.8569], ["Ca", 0.7169, 0.0227, 0.9308], ["O", 0.5337, 0.5019, 0.615], ["Ca", 0.5748, 0.4542, 0.882], ["O", 0.0802, 0.1381, 0.6678], ["O", 0.6418, 0.8336, 0.6129], ["Ta", 0.663, 0.4681, 0.7423], ["O", 0.52, 0.5358, 0.9627], ["Ta", 0.1655, 0.6273, 0.6385], ["O", 0.1593, 0.7995, 0.6122], ["O", 0.4989, 0.2064, 0.6647], ["Ca", 0.403, 0.277, 0.7014], ["Ca", 0.6651, 0.169, 0.7021], ["O", 0.2105, 0.7025, 0.9156], ["O", 0.017, 0.4531, 0.9108], ["Ta", 0.3822, 0.9926, 0.6664], ["Ta", 0.4762, 0.1935, 0.9404], ["O", 0.8842, 0.5749, 0.7418], ["O", 0.6974, 0.4932, 0.7822], ["O", 0.1479, 0.2144, 0.7809], ["O", 0.3408, 0.1799, 0.9636], ["O", 0.5949, 0.2941, 0.7266], ["O", 0.8277, 0.4965, 0.8929], ["O", 0.9175, 0.8397, 0.6652], ["O", 0.02, 0.5109, 0.6146], ["O", 0.0042, 0.6028, 0.8027], ["Ta", 0.9565, 0.6875, 0.7732], ["Ta", 0.0037, 0.3632, 0.6935], ["O", 0.9165, 0.947, 0.7161], ["O", 0.8122, 0.6776, 0.9595], ["O", 0.6761, 0.2065, 0.9107], ["O", 0.2699, 0.1557, 0.7392], ["Ta", 0.0372, 0.8344, 0.6354], ["Ca", 0.6271, 0.2741, 0.8076], ["O", 0.8301, 0.1839, 0.9618], ["O", 0.3079, 0.6469, 0.6147], ["O", 0.0224, 0.9974, 0.9629]]}, "definitions": "The barrier for holes is the channel's valence edge less the insulator's, and that for electrons is the insulator's conduction edge less the channel's. By our own rule, the glass's valence edge passes over one filled level for every 20 anions, which in oxides usually puts it 0.2 to 0.7 eV under the highest, and with nitrogen can put it further. Its conduction edge passes over up to as many empty levels that are spread over fewer than ten atoms.", "run_times": ["r²SCAN and HSE06 on the channel's crystal (4 atoms): 11 s on 16 vCPUs (Intel Xeon).", "melt, quench and vibrations of the glass with PET-MAD, 6 runs (107 atoms): 1,321 to 2,047 s each on 4 vCPUs (AMD EPYC).", "r²SCAN relaxation of the glass in the DFT code, 6 runs (107 atoms): 217 to 996 s each on 16 vCPUs (AMD EPYC, Intel Xeon).", "levels of the glass in the DFT code, once with HSE06 and twice with dielectric-dependent PBE0, 6 runs (107 atoms): 280 to 1,540 s each on 16 vCPUs (AMD EPYC, Intel Xeon).", "melt and quench of the insulator on the channel with PET-MAD, 10 runs (284 atoms): 825 to 2,512 s each on 16 vCPUs (AMD EPYC, Intel Xeon).", "r²SCAN relaxation of the stack in the DFT code, 10 runs (374 atoms): 382 to 1,075 s each on 16 vCPUs (AMD EPYC, Intel Xeon)."]}